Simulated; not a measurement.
{"formula": "Ag4CoF7", "space_group": "P-1", "property": "electric field gradients and quadrupole couplings", "method": {"name": "r²SCAN+U (U = 2.3 eV on Co)", "program": "dft", "known_error": "In our tests on 74 crystals, none a known magnet or with a U, 83 quadrupole couplings lay typically 10% from the measured ones, but small ones can be far off, and in four salts with nearly degenerate d orbitals Fe's Mössbauer splittings were mostly 1.6 to 3 times too large."}, "notes": ["The gradients are for atoms at rest. Vzz is the tensor's principal value of largest size. A coupling is the size of eQVzz/h, for the isotope's tabulated quadrupole moment Q (Stone, IAEA, INDC(NDS)-0833, 2021). A site's number counts its element's sites in the structure's order.", "The gradients are those of the magnetic state, whose order, uneven filling of the orbitals or slight distortion can give a site a gradient or an asymmetry that the structure's symmetry forbids. Where it makes a site's atoms differ, the largest is given. An NQR line leaves out the hyperfine field of that order, which would split it.", "The remaining notes are on the crystal's structure and ground state.", "In our tests on five chlorides and bromides, the gap in r²SCAN with a U was up to 1.5 eV too narrow. We have tested no fluoride, whose gap may be several eV too narrow.", "r²SCAN+U can choose the wrong magnetic order, or give one to a crystal that really has none."], "caution": "Some of these results are doubtful; see the notes after them.", "structure": {"cell": {"a": 3.981, "b": 5.311, "c": 8.082, "alpha": 79.2, "beta": 81.53, "gamma": 89.22}, "sites": [["Ag", "2i", 0.2518, 0.811, 0.3981], ["Ag", "2i", 0.4609, 0.4211, 0.184], ["Co", "1a", 0, 0, 0], ["F", "1d", 0.5, 0, 0], ["F", "2i", 0.0294, 0.3376, 0.8629], ["F", "2i", 0.06, 0.8749, 0.7966], ["F", "2i", 0.2948, 0.2732, 0.4725]], "relaxed_in": "r²SCAN+U (U = 2.3 eV on Co)", "starting_structure": "a calculated one from the Alexandria database"}, "values": {"sites": {"Ag1": {"Vzz_1e21_V_per_m2": -9.2, "asymmetry": 0.61}, "Ag2": {"Vzz_1e21_V_per_m2": 6.24, "asymmetry": 0.58}, "Co": {"Vzz_1e21_V_per_m2": 17.4, "asymmetry": 0.44, "Vzz_axis": "at 28° to its shortest bond (to F)", "isotope": "59Co", "quadrupole_coupling_size_MHz": 177, "highest_NQR_line_MHz": 37.1}, "F1": {"Vzz_1e21_V_per_m2": 11.2, "asymmetry": 0.14}, "F2": {"Vzz_1e21_V_per_m2": -5.95, "asymmetry": 0.87}, "F3": {"Vzz_1e21_V_per_m2": 5.04, "asymmetry": 0.99}, "F4": {"Vzz_1e21_V_per_m2": -4.13, "asymmetry": 0.37}}}, "ground_state": {"method": "r²SCAN+U", "program": "dft", "energy_above_hull_meV_per_atom": 35, "magnetic_order": "antiferromagnetic"}, "notes_on_the_results": {"notes": ["By Löwdin's projections, Co's d orbitals hold 6.77 electrons, and dxy + dx²−y² − (dxz + dyz)/2 − dz² is +0.71, with z along the axis of Vzz. These counts move charge from anions to cations, so they compare only between sites with like neighbours, and to about 0.03 electron. A positive imbalance makes Vzz more positive, but uneven p orbitals, which aren't counted, often outweigh it.", "Where the asymmetry is near 1, Vzz's sign and axis say little.", "The remaining notes are on the crystal's structure and ground state.", "The crystal's relaxation began in space group C2/m with 12 atoms in the primitive cell, and didn't keep that symmetry.", "The electrons with a U may settle in several states, and this is the lowest that a search found in this cell."]}, "run_times": {"this_property": ["r²SCAN+U single point with electric field gradients (24 atoms, 128 k-points, spin-polarised): 65 s on 16 vCPUs (AMD EPYC).", "r²SCAN+U single point (24 atoms, 128 k-points, spin-polarised): 74 s on 16 vCPUs (AMD EPYC).", "Together these used 37 vCPU-minutes."]}}